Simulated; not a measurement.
{"formula": "C14H20Cl2N4O4", "space_group": "P-1", "property": "effective masses", "method": {"name": "r²SCAN+rVV10 without spin–orbit coupling or phonons, as the bare bands' conductivity masses, averaged over each edge's carriers at 300 K", "program": "The DFT code and BoltzTraP2 26.3.1"}, "notes": ["A carrier's mass is the harmonic mean over directions.", "The distance to the next band is the least at one k-point, among the states within 0.1 eV of the edge.", "A density-of-states mass gives the effective density of states at 300 K, and can lie under the conductivity mass where a band isn't parabolic.", "Values are capped at 50 mₑ. A heavier mass is only rough, and the interpolation's noise can make it far too light.", "Coordinates of k are in the reciprocal axes of the conventional cell.", "The remaining notes are on the crystal's structure and ground state.", "In a crystal of molecules, the gap in r²SCAN+rVV10 was typically 35 to 45% narrower than by G₀W₀ in our tests."], "values": {"electron_mass_mₑ": 10, "electron_masses_by_direction_mₑ": {"at 19° from the normal to the ac plane": 4.8, "at 17° from a": 14, "at 2° from the normal to the ab plane": "over 50"}, "electron_density_of_states_mass_mₑ": 13, "effective_density_of_conduction_states_at_300_K_per_cm3": 1.2e+21, "conduction_bottom_at": "near k = (0.19, −0.28, 0.27)", "distance_to_the_next_conduction_band_eV": 1.18, "hole_mass_mₑ": 15, "hole_masses_by_direction_mₑ": {"at 14° from the normal to the ac plane": 6.6, "at 16° from [1−1−1]": 26, "at 11° from [101]": "over 50"}, "hole_density_of_states_mass_mₑ": 12, "effective_density_of_valence_states_at_300_K_per_cm3": 1e+21, "valence_top_at": "zone-boundary point k = (0.5, 0, 0)", "distance_to_the_next_valence_band_eV": 0.46}, "structure": {"cell": {"a": 6.106, "b": 7.533, "c": 10.251, "alpha": 100.26, "beta": 89.11, "gamma": 115.36}, "sites": [["C", "2i", 0.0181, 0.4853, 0.3267], ["C", "2i", 0.0867, 0.3547, 0.9844], ["C", "2i", 0.1489, 0.6961, 0.0658], ["C", "2i", 0.2091, 0.3159, 0.6389], ["C", "2i", 0.2046, 0.8153, 0.4664], ["C", "2i", 0.2334, 0.548, 0.0482], ["C", "2i", 0.298, 0.8991, 0.1376], ["H", "2i", 0.1455, 0.623, 0.7356], ["H", "2i", 0.1523, 0.2406, 0.9746], ["H", "2i", 0.1591, 0.1798, 0.679], ["H", "2i", 0.1367, 0.8576, 0.5603], ["H", "2i", 0.2932, 0.3036, 0.5449], ["H", "2i", 0.2702, 0.2811, 0.2729], ["H", "2i", 0.284, 0.9454, 0.4184], ["H", "2i", 0.3391, 0.4425, 0.7092], ["H", "2i", 0.3415, 0.765, 0.4853], ["H", "2i", 0.4131, 0.5832, 0.0885], ["O", "2i", 0.1957, 0.4505, 0.3437], ["O", "2i", 0.3683, 0.2048, 0.244], ["N", "2i", 0.0057, 0.6542, 0.3818], ["N", "2i", 0.2062, 0.0209, 0.1794], ["Cl", "2i", 0.3913, 0.0306, 0.8344]], "relaxed_in": "r²SCAN+rVV10", "starting_structure": "a measured one from the Crystallography Open Database"}, "ground_state": {"method": "r²SCAN+rVV10", "program": "dft", "energy_above_hull_meV_per_atom": 317, "magnetic_order": "none"}, "notes_on_the_results": {"notes": ["Electrons, whose edge lies at a point near k = (0.19, −0.28, 0.27): 4.83 mₑ at 19° from the normal to the ac plane, 13.9 at 17° from a and 120 at 2° from the normal to the ab plane, with a harmonic mean of 10.4. Their density-of-states mass, with all bands and valleys, is 12.9 mₑ. At the edge's own wavevector, the next band lies 1.32 eV higher. Among the states within 0.1 eV of the edge, that vertical distance falls to about 1.18 eV.", "Holes, whose edge lies at the zone-boundary point k = (0.5, 0, 0): 6.57 mₑ at 14° from the normal to the ac plane, 25.6 at 16° from [1−1−1] and 140 at 11° from [101], with a harmonic mean of 15.1. Their density-of-states mass, with all bands and valleys, is 11.7 mₑ. At the edge's own wavevector, the next band lies 0.68 eV lower. Among the states within 0.1 eV of the edge, that vertical distance falls to about 0.46 eV.", "The remaining notes are on the crystal's structure and ground state.", "Its volume ends 8% smaller than in the measured structure from which it began. The calculation leaves out thermal and zero-point expansion."], "on_the_method": {"known_error": "We have no test on crystals of molecules or on bands as narrow as its electrons' and holes', whose masses depend strongly on the functional, and whose real carriers often hop as small polarons."}}, "run_times": {"this_property": ["r²SCAN+rVV10 single point with band energies, 5 runs (44 atoms, 24 k-points): from 7 s (bands at 1 k-point) to 50 s (bands at 320 k-points) on 16 vCPUs, summing to 1.8 min.", "BoltzTraP2, band interpolation and Boltzmann transport (44 atoms, 3 bands, 336 irreducible k-points): 3 s on 4 vCPUs (AMD EPYC).", "Together these used 29 vCPU-minutes."]}}